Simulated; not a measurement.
{"formula": "KNpO2(NO3)3", "space_group": "C2/c", "property": "magnetic ordering temperature, exchange couplings and magnons", "method": {"name": "r²SCAN+U (U = 1 eV on Np) fit to collinear orders' energies, with a classical Monte Carlo", "program": "The DFT code and UppASD 6.0.2", "known_error": "Our tests had too few crystals with such spins to give its error."}, "notes": ["These values belong to the calculated collinear order, which may well not be the real one, and another order would have others.", "The couplings are from the energies of collinear orders, with the relaxed crystal held. 16 runs were made, in cells of up to 64 atoms. The k-meshes have 12 to 24 points.", "The remaining notes are on the crystal's structure and ground state.", "The ground state's moments on neptunium are the spins alone, without the orbital moments that spin–orbit coupling brings. The real moments on neptunium, and their order, may be quite different, or they may vanish.", "An order of f orbitals can distort a crystal far more here than it really does.", "With spin–orbit coupling a gap in r²SCAN+U is usually too narrow, so it needn't be nearer the real one than the gap without.", "r²SCAN+U can choose the wrong magnetic order, or give one to a crystal that really has none."], "caution": "Some of these results are doubtful; see the notes after them.", "structure": {"cell": {"a": 13.43, "b": 9.684, "c": 7.818, "beta": 115.92}, "sites": [["K", "4c", 0.25, 0.25, 0], ["Np", "4e", 0, 0.2313, 0.25], ["N", "4e", 0, 0.529, 0.25], ["N", "8f", 0.1649, 0.0784, 0.5703], ["O", "4e", 0, 0.6541, 0.25], ["O", "8f", 0.0686, 0.4587, 0.3895], ["O", "8f", 0.0959, 0.232, 0.1556], ["O", "8f", 0.098, 0.0193, 0.4171], ["O", "8f", 0.1501, 0.2076, 0.5795], ["O", "8f", 0.2374, 0.0157, 0.6985]], "relaxed_in": "r²SCAN+U (U = 1 eV on Np)", "starting_structure": "a calculated one from the Materials Project"}, "values": {"curie_temperature_K": null}, "ground_state": {"method": "r²SCAN+U", "program": "dft", "energy_above_hull_meV_per_atom": 0, "magnetic_order": "ferromagnetic", "kind_of_order_is_decided_in_this_method": false}, "notes_on_the_results": {"notes": ["Because of the f moments of Np, none of the figures below is given as a value.", "They are fitted to E = −Σ J e·e over pairs of unit vectors, so a positive J favours parallel spins. There are 7 couplings, out to 9.2 Å, which take in those of longer bonds. The fit misses the energies by 0.00 meV per spin, where those energies span 0.01 meV per spin. The spins are Np 1.0 μB, by the orders' net moments. Spin–orbit coupling is left out, and the functional describes the f moments of Np badly, so what follows may be far from the truth.", "No coupling reaches 0.01 meV, so its spins are as good as free, and there are no values.", "The remaining notes are on the crystal's structure and ground state.", "The crystal's relaxation began in space group R-3c with 32 atoms in the primitive cell, and didn't keep that symmetry.", "The magnetic order is undecided, since the lowest states are too close to rank with confidence."]}, "run_times": {"this_property": ["r²SCAN+U single point, 16 runs (spin-polarised): from 28 s (32 atoms, 24 k-points) to 2.1 min (64 atoms, 15 k-points) on 16 vCPUs (AMD EPYC), summing to 17 min."]}}